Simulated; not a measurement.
{"material": "perovskite SrTiO₃, as a (111) film at −3% biaxial strain", "wanted": "its permittivity, soft modes and gap, as a capacitor's dielectric", "series": ["perovskite SrTiO₃, as a (hkl) film at −3% biaxial strain: the film's plane changes", "perovskite SrTiO₃, as a (111) film under biaxial strain: the strain changes"], "method": "Plane-wave PAW DFT in VASP 6.6.1 (a patched build, r10), at 0 K and without spin, in a neutral periodic cell, Sr₄Ti₄O₁₂. It has a cutoff of 600 eV, mostly the GW potentials, a correction for Pulay stress, and 16 k-points, moved a quarter of a step off Γ. The learned potential PET-MAD searched for distortions from 33 shaken starts, and PBEsol relaxed its lowest 2 minima and went on from the lowest. Each functional relaxed the atoms and the lattice itself, and went on downhill wherever a vibration at Γ was unstable, alone or with a strain, whose stiffness was taken from the learned potential. So only distortions with this cell's period were tried. The film is a bulk cell with no surfaces, which can stretch and shear out of its plane. Its strain is counted from the stress-free cell's lattice in the same functional, made cubic at its own volume, and is positive in tension. Force constants are by central differences: along all 57 directions in PBEsol, and along the soft and polar ones (12 in r²SCAN+rVV10 and 13 in the LDA) in the others, with PBEsol's between the rest. Optical permittivities and Born charges are by perturbation theory, which VASP doesn't have for meta-GGAs. So each permittivity that is labelled r²SCAN+rVV10 has that functional's structure and forces, but PBEsol's optical part and Born charges on that structure. For fields of 1 MV/cm, the atoms are relaxed at fixed strain under the field's forces on their zero-field Born charges, with the symmetry that the field leaves. Gaps are on a finer mesh through Γ. A hybrid's is for the r²SCAN+rVV10 structure, as PBEsol's gap there plus the hybrid's change from it on a coarse mesh. The dielectric-dependent hybrid is PBE0 with its share of exact exchange set to 1 over PBEsol's mean optical permittivity there.", "definitions": "Permittivities are relative and at fixed strain, for one domain with classical ions at 0 K, and have no part from moving walls, hopping defects or carriers. a, b and c are the conventional axes of the ideal perovskite structure, as this cell deforms them. Where it shears them, values along a, b and c are along the three perpendicular directions that lie nearest to them. A mean is a third of the trace. A numerical range is for every force constant being 0.1 eV/Å² stiffer or softer, and a permittivity is given as over a value where a direction that carries a dipole is too flat to resolve. The permittivity between two fields is the change in electric displacement over the change in field, each applied to the relaxed cell. An axis's soft mode is the lowest transverse vibration that gives at least a tenth of the ions' permittivity along it, or else the one that gives most. Where several give about a tenth, a slight change in the forces can change which that is. Even with no strain, a film's plane can split equal vibrations, and so their share. A negative frequency is an imaginary one. A polar distortion is one that allows a polarisation which the ions on their ideal sites wouldn't, and may be only a dopant's off-centring. Shifts are from the nearest ideal sites, less the anions' mean shift. Their polarisation has no part from the electrons, and includes that of the atoms that move around a dopant or vacancy, which isn't ferroelectricity. Space groups hold within 0.012 Å, and coordinations are Hoppe's effective ones. A cell's framework is the bonds of the cations on Ti's sites, up to 1.3 times each one's mean length. The cell counts as its phase while it keeps most of the ideal framework's bonds, gains few others, and keeps roughly its shape, so it may be tilted, distorted, or rebuilt around a dopant.", "known_errors": ["Against measurements, where the first method is judged by marks that were set beforehand. In these checks alone, a cell with any polar distortion counts as having a 1/ε of 0, since none of the measured crystals is ferroelectric.", "1/ε of titanates and KTaO₃ at room temperature, in r²SCAN+rVV10, PBEsol and the LDA: 5 values are off by a mean 46%, 61% and 32%, or with signs −43%, −61% and −12% (mark 20%). That misses. Scored again afterwards, with each polar cell's own permittivity: 5 values are off by a mean 36%, 42% and 32%, or with signs −33%, −41% and −12%.", "1/ε of rutile, titanates and BaZrO₃ under 50 K, in r²SCAN+rVV10, PBEsol and the LDA: 6 values are off by a mean 32%, 49% and 31%, or with signs −27%, −49% and −2.7% (mark 20%). That misses.", "1/ε between undoped oxides or their axes, in r²SCAN+rVV10, PBEsol and the LDA: 20 changes are off by 23%, 24% and 26% of their mean size (mark 50%); the sign is right in 20, 20 and 20 of 20 (mark 80%). That passes. Scored again afterwards, with each polar cell's own permittivity: 20 changes are off by 24%, 26% and 26% of their mean size; the sign is right in 20, 19 and 20 of 20.", "Whether a crystal, alloy or strained film is ferroelectric when cold, in r²SCAN+rVV10, PBEsol and the LDA: it's right in 17, 15 and 17 of 19 (mark 80%). That passes.", "Anatase's soft mode under strain, with no measurement on strained rutile, in r²SCAN+rVV10, PBEsol and the LDA: 3 changes are off by 113%, 121% and 62% of their mean size (mark 50%); the sign is right in 3, 3 and 3 of 3 (mark 100%). That misses.", "SrTiO₃'s permittivity between ±1 MV/cm at room temperature, from a fit that is probably extrapolated, and which of two directions in rutile a field lowers more, in r²SCAN+rVV10, PBEsol and the LDA: 1 value is off by 39%, 54% and 17%, or with signs 39%, 54% and 17% (mark 30%); the sign is right in 1, 1 and 1 of 1 (mark 100%). That misses.", "Undoped oxides' soft modes at room temperature, in r²SCAN+rVV10, PBEsol and the LDA: 11 values are off by a mean 17%, 27% and 15%, or with signs −14%, −27% and −9% (mark 15%). That misses.", "Lattice constants from rutile to RuO₂, IrO₂ and SnO₂, in r²SCAN+rVV10, PBEsol and the LDA: 6 changes are off by 10%, 17% and 16% of their mean size (mark 20%); the sign is right in 6, 6 and 6 of 6 (mark 100%). That passes.", "Undoped oxides' lattice constants at room temperature, in r²SCAN+rVV10, PBEsol and the LDA: 12 values are off by a mean 0.2%, 0.3% and 1.2%, or with signs −0.2%, −0.3% and −1.2% (mark 0.5%). That passes.", "Undoped oxides' optical permittivity, which for the first method is PBEsol's on its structure, in r²SCAN+rVV10, PBEsol and the LDA: 7 values are off by a mean 15%, 16% and 15%, or with signs 15%, 16% and 15% (mark 10%). That misses.", "Undoped oxides' gaps, mostly optical ones, in HSE06, the dielectric-dependent hybrid, r²SCAN+rVV10, PBEsol and the LDA: 18 values are off by a mean 8%, 6%, 29%, 42% and 40%, or with signs −2.6%, 3.0%, −29%, −42% and −40% (mark 10%); 11 changes are off by 38%, 20%, 38%, 48% and 43% of their mean size (mark 50%); the sign is right in 10, 11, 10, 9 and 10 of 11 (mark 80%). That passes.", "Undoped SrTiO₃ is slightly ferroelectric here in r²SCAN+rVV10 and PBEsol, but not in the LDA, so a change that undoes this can raise its permittivity. The real crystal isn't polar even when cold, because of its ions' quantum motion, which is left out here.", "A ferroelectric cell's permittivity is that of one frozen domain. So a dopant or strain that makes it more polar can lower it here, and yet raise it at room temperature, by bringing the Curie point nearer. No such permittivity has a check against measurements.", "A finer k-mesh moved a soft mode's force constant by up to 0.1 eV/Å² in rutile, anatase and SrTiO₃, which is about 3% of a permittivity of 100, and 30% of one of 1,000. Equivalent axes can differ by as much. Four cases were repeated whole on finer meshes, which moved their gaps by under 1%.", "In the first 63 repeats in Quantum ESPRESSO, with other potentials, PBEsol's 1/ε differed by a median 3%. Soft crystals differed more: KTaO₃'s permittivity was about 330 here and 2,500 there, and BaO's 109 and 75.", "The learned potential slightly favours polar forms. Of the first 135 cells that were searched again from another seed, two ended lower, by 1 and 4 meV per formula unit. "], "static_permittivity_normal_to_the_film": {"r²SCAN+rVV10": 307, "PBEsol": 453, "LDA": 186}, "static_permittivity_along_a_b_c": {"r²SCAN+rVV10": [196, 196, 191], "PBEsol": [288, 288, 277], "LDA": [152, 152, 143]}, "mean_static_permittivity": {"r²SCAN+rVV10": 194, "PBEsol": 285, "LDA": 149}, "principal_static_permittivities": {"r²SCAN+rVV10": [130, 146, 307], "PBEsol": [183, 218, 453], "LDA": [117, 143, 186]}, "optical_permittivity_along_a_b_c": {"PBEsol on the r²SCAN+rVV10 structure": [6.35, 6.35, 6.25], "PBEsol": [6.36, 6.36, 6.25], "LDA": [6.39, 6.39, 6.27]}, "normal to the film": {"static_permittivity's_numerical_range": {"r²SCAN+rVV10": [279, 343], "PBEsol": [392, 540], "LDA": [175, 198]}, "permittivity_between_fields_of_±1_MV_per_cm": {"r²SCAN+rVV10": 203, "PBEsol": 227, "LDA": 157}, "polarisation_gained_in_each_field_uC_per_cm2": {"r²SCAN+rVV10": [17.88, 17.88], "PBEsol": [20.02, 20.02], "LDA": [13.85, 13.85]}, "energy_stored_in_each_field_J_per_cm3": {"r²SCAN+rVV10": [7.39, 7.39], "PBEsol": [7.51, 7.51], "LDA": [6.35, 6.35]}}, "soft_mode_along_a_b_c_per_cm": {"r²SCAN+rVV10": [95, 95, 95], "PBEsol": [77, 77, 77], "LDA": [121, 121, 121]}, "its_share_of_the_ions'_permittivity": {"r²SCAN+rVV10": [0.51, 0.51, 0.57], "PBEsol": [0.5, 0.5, 0.59], "LDA": [0.35, 0.35, 0.54]}, "the_cell's_lowest_and_highest_optical_vibration_per_cm": {"PBEsol": [49, 857]}, "gap_eV": {"r²SCAN+rVV10": 2.36, "PBEsol": 1.98, "LDA": 1.98, "HSE06": 3.47, "dielectric-dependent hybrid": 3.38}, "dielectric-dependent_hybrid's_share_of_exact_exchange": 0.158, "space_group": {"r²SCAN+rVV10": "C2/m", "PBEsol": "C2/m", "LDA": "C2/m"}, "a_b_c_A": {"r²SCAN+rVV10": [3.851, 3.851, 3.836], "PBEsol": [3.848, 3.848, 3.83], "LDA": [3.814, 3.814, 3.793]}, "angles_deg": {"r²SCAN+rVV10": [88.1, 88.1, 87.9], "PBEsol": [88.1, 88.1, 87.9], "LDA": [88.0, 88.0, 87.7]}, "volume_per_formula_unit_A3": {"r²SCAN+rVV10": 56.79, "PBEsol": 56.6, "LDA": 55.08}, "mean_polar_shift_of_Ti_along_a_b_c_A": {"r²SCAN+rVV10": [0.0, 0.0, 0.0], "PBEsol": [0.0, 0.0, 0.0], "LDA": [0.0, 0.0, 0.0]}, "mean_angle_at_the_anions_that_join_octahedra_deg": {"r²SCAN+rVV10": 170.2, "PBEsol": 168.7, "LDA": 167.8}, "as_a_film": {"normal_along_a_b_c": [0.58, 0.58, 0.58], "mean_stress_in_the_plane_GPa": {"r²SCAN+rVV10": -12.4, "PBEsol": -11.3, "LDA": -12.2}, "energy_over_the_stress-free_cell_meV_per_formula_unit": {"r²SCAN+rVV10": 129.2, "PBEsol": 116.0, "LDA": 124.8}}, "what_explains_them_in_r²SCAN+rVV10": {"by_element": {"Sr": {"mean_bond_A": 2.686, "shortest_bond_A": 2.561, "coordination": 11.2, "largest_shift_A": 0.02, "mean_PBEsol_born_charge_along_a_b_c_e": [2.56, 2.56, 2.52]}, "Ti": {"mean_bond_A": 1.93, "shortest_bond_A": 1.923, "coordination": 6.0, "largest_shift_A": 0.0, "mean_PBEsol_born_charge_along_a_b_c_e": [7.29, 7.29, 7.23]}, "O": {"largest_shift_A": 0.21, "mean_PBEsol_born_charge_along_a_b_c_e": [-3.28, -3.28, -3.25]}}, "framework's_bonds": {"ideal": 24, "lost": 0, "new": 0}, "valence_edge": {"over_the_mean_potential_at_the_oxygen_cores_eV": 122.18, "elements'_shares": {"O": 0.97}}, "conduction_edge": {"over_the_mean_potential_at_the_oxygen_cores_eV": 124.55, "elements'_shares": {"Ti": 0.92}}}, "changes": {"from": "perovskite SrTiO₃, as a (111) film at 0% biaxial strain", "1000 over the static permittivity normal to the film": {"r²SCAN+rVV10": 0.3, "PBEsol": -4.0, "LDA": 3.9, "methods_agree_on_the_sign": "no"}, "1000 over the mean static permittivity": {"r²SCAN+rVV10": 3.6, "PBEsol": 0.2, "LDA": 5.6, "methods_agree_on_the_sign": "too close to tell", "note": "In r²SCAN+rVV10 this change is only an estimate, since a direction in the cell that it's compared with is too flat to resolve. With a force constant of 0.02 eV/Å² there, 1000 over that cell's permittivity is 1.5, but it could be from 0 to 2.5."}, "the permittivity between fields of ±1 MV/cm normal to the film": {"r²SCAN+rVV10": -99.0, "PBEsol": -113.0, "LDA": -105.0, "methods_agree_on_the_sign": "yes"}, "the gap, in eV": {"r²SCAN+rVV10": -0.03, "PBEsol": -0.13, "LDA": 0.01, "HSE06": -0.04, "dielectric-dependent hybrid": -0.05, "methods_agree_on_the_sign": "too close to tell"}}, "r²SCAN+rVV10_structure": {"cell_A": [[3.919, 3.919, 0.109], [3.78, -3.78, 0.0], [-0.139, -0.139, -7.67]], "fractional_positions": {"Sr": "0.0008 0.0000 0.5020; 0.9992 0.0000 0.9980; 0.4992 0.5000 0.4980; 0.5008 0.5000 0.0020", "Ti": "0.0000 0.5000 0.7500; 0.0000 0.5000 0.2500; 0.5000 0.0000 0.7500; 0.5000 0.0000 0.2500", "O": "0.0375 0.5000 0.5004; 0.9625 0.5000 0.9996; 0.2497 0.2493 0.7687; 0.4625 0.0000 0.4996; 0.2503 0.2507 0.2313; 0.5375 0.0000 0.0004; 0.2497 0.7507 0.7687; 0.2503 0.7493 0.2313; 0.7503 0.2493 0.7313; 0.7503 0.7507 0.7313; 0.7497 0.2507 0.2687; 0.7497 0.7493 0.2687"}}, "notes_on_the_results": {"doubts": ["The functionals differ more than twofold on the static permittivity normal to the film."]}, "run_times": ["a search with the learned potential PET-MAD, 2 runs (20 atoms): 61 to 157 s each on 16 vCPUs (AMD EPYC).", "PBEsol relaxation in VASP, 5 runs (20 atoms): 125 to 364 s each on 16 vCPUs (AMD EPYC).", "PBEsol forces on displaced atoms in VASP, 4 runs (20 atoms): 767 to 1,289 s each on 16 vCPUs (AMD EPYC, Intel Xeon).", "r²SCAN+rVV10 relaxation in VASP, 3 runs (20 atoms): 293 to 1,237 s each on 16 vCPUs (AMD EPYC).", "PBEsol permittivity and Born charges by perturbation theory in VASP, 3 runs (20 atoms): 799 to 1,308 s each on 16 vCPUs (AMD EPYC, Intel Xeon).", "r²SCAN+rVV10 forces on displaced atoms in VASP, 6 runs (20 atoms): 474 to 840 s each on 16 vCPUs (AMD EPYC, Intel Xeon).", "r²SCAN+rVV10 relaxation under constant forces in VASP, 2 runs (20 atoms): 668 to 1,218 s each on 16 vCPUs (AMD EPYC).", "r²SCAN+rVV10 levels on a fine mesh in VASP (20 atoms): 431 s on 16 vCPUs (AMD EPYC).", "PBEsol relaxation under constant forces in VASP (20 atoms): 218 s on 16 vCPUs (Intel Xeon).", "PBEsol levels on a fine mesh in VASP, 3 runs (20 atoms): 158 to 176 s each on 16 vCPUs (AMD EPYC).", "LDA relaxation in VASP, 2 runs (20 atoms): 339 to 856 s each on 16 vCPUs (AMD EPYC).", "LDA forces on displaced atoms in VASP, 4 runs (20 atoms): 118 to 384 s each on 16 vCPUs (AMD EPYC, Intel Xeon).", "LDA permittivity and Born charges by perturbation theory in VASP (20 atoms): 363 s on 16 vCPUs (Intel Xeon).", "LDA relaxation under constant forces in VASP (20 atoms): 216 s on 16 vCPUs (AMD EPYC).", "LDA levels on a fine mesh in VASP (20 atoms): 177 s on 16 vCPUs (AMD EPYC).", "HSE06 single point in VASP, 2 runs (20 atoms): 371 to 398 s each on 32 vCPUs (AMD EPYC).", "dielectric-dependent hybrid single point in VASP (20 atoms): 342 s on 32 vCPUs (AMD EPYC)."]}